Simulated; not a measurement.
{"material": "amorphous C₉₄Si₆ at 2.103 g/cm³", "nominal_atomic_percent": {"C": 94.0, "Si": 6.0}, "how_its_cells_were_made": "Learned potentials (NEPs) cooled 6 melts of about 100 atoms (starting temperature 4600 to 4900 K) at 160 to 680 K/ps, at the stated density. Of several coolings of each, the amorphous one of lowest energy was annealed by the learned potential PET-MAD. The amorphous ones were 5 from NEP89. VASP, in r²SCAN+rVV10 without spin, then relaxed each glass's atoms at 0 K. Springs hindered gas molecules from forming while it was hot. The density is an input. So fast a quench leaves far more dangling bonds than a real film has, and the composition may really crystallise or unmix.", "remarks": ["Some of these results are doubtful; see the notes after them."], "cells": 5, "density": {"method": "It's an input.", "g_per_cm3": 2.1}, "pressure": {"method": "The static pressure at that density, in r²SCAN+rVV10 by our DFT code.", "known_error": "It was within 1.5 GPa of VASP's in 19 films. It depends on the quench, and isn't a prediction of a deposited film's stress.", "gpa": -3.8}, "thermal_conductivity": {"method": "Calculated by the harmonic theory of Allen and Feldman, in r²SCAN+rVV10 without spin, by our plane-wave PAW DFT code. That relaxed each cell's atoms again at its volume, to 0.003 eV/Å, and found its force constants by perturbation theory, at 500 eV and the k-point (¼, ¼, ¼). They were interpolated to 4×4×4 wavevectors. The long-ranged forces of the Born charges are left out in every cell, where the filled and empty levels at that k-point, which may be a defect's, lie within 0.5 eV, and the levels there are smeared by 0.05 eV. A mode's diffusivity sums its couplings to the others by the heat flux, and we gave that sum's delta function a Gaussian's standard deviation of 2.5 meV, which is four spacings of the lower half of the modes. The modes have Bose–Einstein statistics, and the structure is frozen at every temperature. Anharmonicity, the long free paths of sound waves, any electrons' heat and a film's interfaces are left out.", "known_error": "It failed its check, and can read far too low. For 17 films of silicon nitride, silicon and carbon at room temperature, it gave a median 0.7 of the measured value, and 0.4 to 1.0 for eight in ten. It told them apart no better than one constant does. Hydrogenated silicon came out at a third of the measured value, and a bulk diamond-like carbon at under a tenth. Three carbon films read 0.8 to 1.5 at room temperature, and 0.4 to 0.9 at 100 K.", "numerical_tests": "In tests on ten networks' cells, more k-points moved the value at 300 K by 1% or less, and the Born charges' forces by up to 3%. Twice the atoms raised silicon's by 11%. VASP's force constants, with our own sum, agreed within about 1% in one cell.", "cautions": ["Some of these results are doubtful; see the notes after them."], "at_300_k_w_per_m_k": 1.47, "its_standard_error_over_the_cells": 0.04, "by_cell_at_300_k_w_per_m_k": {"1": 1.35, "2": 1.54, "3": 1.42, "4": 1.49, "5": 1.57}, "thermal_diffusivity_at_300_k_mm2_per_s": 0.892, "by_temperature_w_per_m_k": {"100 K": 0.414, "150 K": 0.726, "200 K": 1.02, "250 K": 1.27, "300 K": 1.47, "400 K": 1.78, "500 K": 1.98, "600 K": 2.12}, "notes_on_the_results": {"cautions": ["In every cell, halving or doubling the Gaussian changes the value at 100 K by 10 to 19%."]}}, "minimum_thermal_conductivity": {"method": "Cahill and Pohl's formula, for comparison, with the speeds of sound from Voigt's averages of VASP's r²SCAN+rVV10 elastic constants. For those a learned potential proposed how the ions follow a strain.", "known_error": "For 17 films, the value at 300 K was a median 0.75 of the measured one, and 0.55 to 1.5 for eight in ten. It told them apart no better than one constant does.", "longitudinal_and_transverse_speeds_km_per_s": [11.1, 6.49], "at_300_k_w_per_m_k": 1.7, "at_high_temperature_w_per_m_k": 2.8}, "thermodynamics": {"method": "Our harmonic sums over the same r²SCAN+rVV10 modes of our DFT code, at constant volume.", "known_error": "They weren't checked against measurements. They leave out anharmonicity, expansion, the glass transition and the configurational entropy.", "heat_capacity_j_per_g_k": {"100 K": 0.155, "150 K": 0.311, "200 K": 0.477, "250 K": 0.637, "300 K": 0.786, "400 K": 1.04, "500 K": 1.23, "600 K": 1.38}, "vibrational_entropy_at_300_k_j_per_k_and_mole_of_atoms": 6.87, "zero_point_energy_mev_per_atom": 152.0}, "vibrations": {"method": "Our sums over the same harmonic r²SCAN+rVV10 modes and Allen–Feldman diffusivities of our DFT code, with the cells pooled. A participation ratio is 1 where all atoms share a mode's energy equally.", "known_error": "They weren't checked against measurements. In four cells of various glasses, VASP's wavenumbers agreed within about 5 cm⁻¹ (root mean square). So small a cell describes the lowest band poorly, and overstates a localised mode's participation ratio.", "columns": ["per cent of the modes", "their mean diffusivity in mm²/s", "per cent of the conductivity at 300 K", "their mean participation ratio at Γ"], "by_wavenumber_per_cm": {"0 to 200": [4.9, 1.505, 19.6, 0.37], "200 to 400": [14.2, 1.054, 34.4, 0.41], "400 to 600": [16.7, 0.827, 24.0, 0.47], "600 to 800": [18.9, 0.661, 14.6, 0.48], "800 to 1000": [10.8, 0.634, 5.0, 0.38], "1000 to 1200": [10.6, 0.415, 1.8, 0.32], "1200 to 1400": [11.8, 0.175, 0.5, 0.25], "1400 to 1600": [9.7, 0.068, 0.1, 0.13], "1600 to 1800": [1.7, 0.019, 0.0, 0.05], "1800 to 2000": [0.2, 0.0, 0.0, 0.02], "2000 to 2200": [0.4, 0.008, 0.0, 0.03]}}, "notes_on_the_results": {"remarks": ["1 of the 6 melts ended with crystallites or stacked layers, and is left out."]}, "run_times": ["r²SCAN+rVV10 relaxation, perturbation theory and Allen–Feldman sums in our DFT code, 5 runs (100 atoms): 384 to 469 s each on 16 vCPUs (AMD EPYC)."]}